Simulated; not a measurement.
{"formula": "Cs2TlBi2", "space_group": "C2/c", "property": "orbital make-up of the electronic states", "method": {"name": "r²SCAN+rVV10, with Löwdin's projections of the states", "program": "our DFT code", "known_error": "In our tests on 61 crystals, our DFT code and VASP agreed within 0.05 eV on a centre and 1 point on a share nine times in ten, but another choice of orbitals often changes a share by 10 to 60% of itself, and typically moves a centre by 0.1 eV, or by 0.3 for an early metal's d and 0.7 for a metal's p."}, "notes": ["Our DFT code projects the states on free atoms' orbitals, made orthogonal by Löwdin's method, and our own script averages over energy, so counts and shares are approximate.", "A shell's centre is the mean energy of the middle 80% of its filled states, over all its element's atoms, and its marks are the means around their 10% and 90% points. Its count includes its share of the bonds, so a formally empty shell has one too.", "Energies are from the Fermi level, and states are counted down to −17 eV. A shell may have gaps between its marks, so its centre is a mean and needn't be a level. Weight in a distant band can pull a mark far out, and the centre too.", "Densities of states are of both spins, and are converged to about 5%, except beside narrow peaks and in dips. Those at the Fermi level are averaged over about 0.1 eV, so beside a steep edge they take in its tail.", "The empty d shell of Cs isn't projected on, though those of Ca, Sr and Ba are. So the other atoms' figures take in part of that weight, and can read up to about a fifth higher than they would beside one of those three.", "The rest of the states lies in shells that aren't named, such as most elements' outer s, or in no orbital, as between the atoms. Most metals' empty p shells aren't projected on, so their neighbours' counts and shares take in part of that weight.", "These states are calculated without spin–orbit coupling, which would split Bi 6p, Cs 5p and Tl 6p."], "values": {"filled_shells": {"Cs 5p": {"electrons_per_atom": 6.0, "centre_eV": -9.55, "lower_mark_eV": -10.0, "upper_mark_eV": -9.3}, "Tl 6s": {"electrons_per_atom": 1.6, "centre_eV": -6.12, "lower_mark_eV": -8.4, "upper_mark_eV": -3.9}, "Tl 6p": {"electrons_per_atom": 1.7, "centre_eV": null, "lower_mark_eV": null, "upper_mark_eV": -0.8}, "Bi 6s": {"electrons_per_atom": 1.8, "centre_eV": -10.27, "lower_mark_eV": -11.7, "upper_mark_eV": -7.8}, "Bi 6p": {"electrons_per_atom": 3.7, "centre_eV": -1.42, "lower_mark_eV": -4.8, "upper_mark_eV": -0.4}}, "states_at_the_fermi_level_per_eV_per_atom": 0.22, "mean_states_per_eV_per_atom_in_ranges_from_the_fermi_level": {"−1.5 to 0 eV": 0.69, "−0.3 to 0 eV": 0.42, "0 to 0.3 eV": 0.16, "0 to 1.5 eV": 0.35}, "shares_at_the_fermi_level_percent": {"Bi 6p": 78, "Tl 6p": 7, "Tl 6s": 5, "Bi 6s": 2, "the rest": 7}, "states_at_the_fermi_level_per_eV_per_atom_of_its_element": {"Tl 6s": 0.057, "Tl 6p": 0.078, "Bi 6s": 0.013, "Bi 6p": 0.42}}, "structure": {"cell": {"a": 12.366, "b": 7.837, "c": 9.386, "beta": 99.98}, "sites": [["Cs", "8f", 0.1516, 0.1374, 0.1306], ["Tl", "4e", 0, 0.551, 0.25], ["Bi", "8f", 0.1349, 0.3442, 0.509]], "relaxed_in": "r²SCAN+rVV10", "starting_structure": "a calculated one from the Alexandria database"}, "ground_state": {"method": "r²SCAN+rVV10", "program": "our DFT code", "energy_above_hull_meV_per_atom": 51, "magnetic_order": "none"}, "notes_on_the_results": {"notes": ["Part of Tl 6p lies far down, among the s bands, which pull its lower mark down to −10.5 eV, and can pull its centre too, which comes out at −2.98 eV, so neither is given as a value.", "Within 1.5 eV of the Fermi level the density of states, per eV and atom and averaged over about 0.1 eV, is highest (1.13) at −1.05 eV. It stays above half of that from −1.38 to −0.88 eV. Within 1.5 eV of the Fermi level it is lowest (0.14) at +0.15 eV."]}, "run_times": {"this_property": ["Our DFT code, r²SCAN+rVV10 single point with density of states (10 atoms, 144 k-points, 700-point k-mesh for the density of states): 1.7 min on 16 vCPUs (Intel Xeon)."]}}